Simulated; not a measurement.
{"formula": "La6ReO12", "space_group": "R-3", "property": "refractive index and optical absorption", "method": {"name": "r²SCAN by independent particles, moved to HSE06's gap, without excitons, local fields, phonons or spin–orbit coupling", "program": "dft", "known_error": "We have no test on magnets, and in our tests on 54 other crystals with direct gaps over 1.2 eV, it missed the refractive index measured below the gap by 3% on average."}, "notes": ["Spin–orbit coupling, which is left out, may change the gap and this spectrum.", "The onsets share the error of HSE06's gap. In our one test on a magnet of a 4d or 5d metal HSE06's gap was about 2 eV wider than the measured one, and in 44 magnetic insulators of 3d metals it missed by 0.7 eV on average.", "Coordinates of k are in the reciprocal axes of the conventional cell.", "The remaining notes are on the crystal's structure and ground state.", "The magnetic orders were compared without spin–orbit coupling, which is strong on Re, and can change which is lowest.", "r²SCAN can choose the wrong magnetic order, or give one to a crystal that really has none."], "caution": "Some of these results are doubtful; see the notes after them.", "values": {"refractive_index_at_long_wavelengths": 2.09, "electronic_permittivity": 4.36, "refractive_index_at_589_nm": 2.12, "refractive_index_at_589_nm_by_polarisation": {"across c": 2.14, "along c": 2.09}, "birefringence_at_long_wavelengths": 0.05, "birefringence_at_589_nm": 0.043, "abbe_number": null, "onset_of_direct_absorption_at_1_per_μm_eV": 1.68, "onset_above_band_gap_eV": 0.1, "onset_of_direct_absorption_at_10_per_μm_eV": 4.25, "direct_absorption_at_589_nm_per_μm": 0, "efficiency_of_an_ideal_solar_cell_0.5_μm_thick_by_direct_absorption_percent": 6.1}, "structure": {"cell": {"a": 10.309, "c": 9.916}, "sites": [["La", "18f", 0.0479, 0.2558, 0.6491], ["Re", "3a", 0, 0, 0], ["O", "18f", 0.0374, 0.2278, 0.4046], ["O", "18f", 0.0406, 0.1763, 0.8956]], "relaxed_in": "r²SCAN", "starting_structure": "a calculated one from the Alexandria database"}, "ground_state": {"method": "r²SCAN", "program": "dft", "energy_above_hull_meV_per_atom": 13, "magnetic_order": "ferromagnetic", "kind_of_order_is_decided_in_this_method": false}, "notes_on_the_results": {"notes": ["Every transition is moved up by 1.17 eV, which makes the least direct gap 1.65 eV, as in HSE06. The band gap in HSE06 is 1.58 eV, and without phonons nothing is absorbed between the two.", "The transition across r²SCAN's least direct gap, at a point near k = (0.28, 0, 0.36), is forbidden or nearly so: its Kane energy 2|p|²/m is under 0.01 eV. No transition at that point up to 3.0 eV higher has a mean Kane energy of 1 eV.", "The polarisations' onsets lie close together: their spread, from where one reaches 1 per μm to where all do, is 0.04 eV.", "Up to 9 eV, the mean ε₂, smoothed by 0.1 eV, has peaks of 0.33 at 1.8 eV, 3.6 at 4.8 eV and 4.7 at 8.4 eV.", "The mean index rises by 0.1252 from 656 to 486 nm, for an Abbe number of 9.0, which doesn't count, since the crystal absorbs at or near those wavelengths.", "Sunlight (AM1.5G) offers 26.0 mA/cm² above the band gap of 1.58 eV, of which a film 500 nm thick on a mirror, with no reflection at its front, absorbs 5.3 by direct transitions. With only the radiative loss of a perfect absorber with that gap, a film's efficiency would be 6.1%. That is as uncertain as the absorption near the edge.", "The shift exceeds the gap that it corrects, so the strength of the absorption near the edge is uncertain. Where that absorption is strong, the index is uncertain too, even at long wavelengths. In a magnet one shift for all transitions is crude, and those within an ion's own shell, which colour many such crystals, are missing. If p, d or f levels of Re form a band edge, spin–orbit coupling mixes them, which can brighten a weak or forbidden transition, though not one that parity forbids. r²SCAN misplaces the f levels of La, so the transitions from or to them are unreliable.", "HSE06 can hold up moments and open a false gap in a compound of a 4d or 5d metal that is really a metal, as many ruthenates and molybdates are.", "The remaining notes are on the crystal's structure and ground state.", "The magnetic order is undecided, since the lowest states are too close to rank with confidence.", "The gap depends on the order: in r²SCAN and on the same k-points, another state, with opposed spins and no net moment, has a gap that is 0.06 eV wider.", "Without a U, the gap in r²SCAN of a compound with moments on an open d shell can be several times too narrow."]}, "run_times": {"this_property": ["HSE06 single point with band energies (19 atoms, 3×3×3 k-mesh, bands at 5 k-points, spin-polarised): 79 s on 16 vCPUs (Intel Xeon).", "r²SCAN single point with independent-particle optics (19 atoms, 160 k-points, 217 bands, k·p interpolation between the k-points, spin-polarised): 94 s on 16 vCPUs (Intel Xeon).", "r²SCAN single point with independent-particle optics (19 atoms, 160 k-points, 1 k-point for the optics, 100 empty bands, spin-polarised): 76 s on 16 vCPUs (Intel Xeon).", "Together these used 66 vCPU-minutes."]}}